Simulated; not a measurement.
{"formula": "Ba2AmMoO6", "space_group": "C2/m", "property": "orbital make-up of the electronic states", "method": {"name": "r²SCAN+U (U = 2.7 eV on Mo), with Löwdin's projections of the states", "program": "our DFT code", "known_error": "In our tests on eleven compounds of Cr to Ni, VASP's U, which acts on other orbitals than our DFT code's, gave the d states 1 to 9 points more of the valence edge, in one made the lowest empty state another band's, and moved the d states' centre up by up to 0.4 eV and the anion's p down by up to 0.6 in the five where those were compared, while another choice of orbitals often changes a share by 10 to 60% of itself."}, "notes": ["Our DFT code projects the states on free atoms' orbitals, made orthogonal by Löwdin's method, and our own script averages over energy, so counts and shares are approximate.", "A shell's centre is the mean energy of the middle 80% of its filled states, over all its element's atoms, and its marks are the means around their 10% and 90% points. Its count includes its share of the bonds, so a formally empty shell has one too.", "What a shell has below the lowest energy that is counted, as in the 2s bands of N, O and F, is left out, so its count can be short.", "Energies are from the Fermi level, and states are counted down to −12 eV, or −17 for Ba 5p. A shell may have gaps between its marks, so its centre is a mean and needn't be a level. Weight in a distant band can pull a mark far out, and the centre too.", "The U lowers the filled states of the shell that it acts on and raises the empty ones, so these figures depend on its size.", "In reality the 5f states of Am are much changed by spin–orbit coupling and by correlation, which are left out, so their figures are only a rough guide.", "Densities of states are of both spins, and are converged to about 5%, except beside narrow peaks and in dips. Those at the Fermi level are averaged over about 0.1 eV, so beside a steep edge they take in its tail.", "The rest of the states lies in shells that aren't named, such as most elements' outer s, or in no orbital, as between the atoms. Most metals' empty p shells aren't projected on, so their neighbours' counts and shares take in part of that weight.", "The empty d shell of Ba is projected on for the shares, and not for the counts.", "The d shells of Ba and Am are wide enough to take in part of the neighbours' states, so their weight in the filled states and at the Fermi level can be too high.", "These states are calculated without spin–orbit coupling, which would split Ba 5p.", "The remaining notes are on the crystal's structure and ground state.", "The crystal's structure is within 0.1 Å of space group I4/m.", "Nearly all the compounds of Am from which the hull is built are copies of like elements' compounds, so a missing competing phase is likelier than usual.", "A partly filled 5f shell has several states in r²SCAN, and a calculation can end in one that is up to 0.1 eV per atom above the lowest, with another gap and another ranking of the magnetic orders. In our tests against measurement, r²SCAN bound trivalent americium too weakly, by about 0.8 eV for each Am atom, and tetravalent by 0.4. So it can make americium divalent where it really isn't.", "The ground state's moments on americium are the spins alone, without the orbital moments that spin–orbit coupling brings. In trivalent americium, the usual kind, the orbital moment cancels the spin, so americium may really have no moment.", "r²SCAN puts the filled 5f levels of americium too high and the empty ones too low, which can close a gap.", "The ground state's two gaps alone don't show whether spin–orbit coupling has inverted the bands.", "r²SCAN+U can choose the wrong magnetic order, or give one to a crystal that really has none."], "caution": "The crystal's structure or ground state is in some doubt; see the notes after the results.", "structure": {"cell": {"a": 8.427, "b": 8.654, "c": 5.953, "beta": 134.91}, "sites": [["Ba", "4g", 0, 0.2485, 0], ["Am", "2c", 0, 0, 0.5], ["Mo", "2d", 0, 0.5, 0.5], ["O", "4h", 0, 0.2649, 0.5], ["O", "4i", 0.2256, 0, 0.0251], ["O", "4i", 0.3094, 0, 0.5704]], "relaxed_in": "r²SCAN+U (U = 2.7 eV on Mo)", "starting_structure": "a guess, made by putting other elements into another crystal's structure, with its cell estimated from like compounds, by learned potentials and a fit to DFT's volumes"}, "values": {"filled_shells": {"Ba 5p": {"electrons_per_atom": 5.9, "centre_eV": -12.99, "lower_mark_eV": -13.2, "upper_mark_eV": -12.2}, "Am 6d": {"electrons_per_atom": 1.3, "centre_eV": -4.46, "lower_mark_eV": -6.2, "upper_mark_eV": -2.7}, "Am 5f": {"electrons_per_atom": 6.2, "centre_eV": -1.09, "lower_mark_eV": -3.6, "upper_mark_eV": -0.3}, "Mo 4d": {"electrons_per_atom": 3.5, "centre_eV": -5.03, "lower_mark_eV": -6.4, "upper_mark_eV": -0.8}, "O 2p": {"electrons_per_atom": 4.9, "centre_eV": -4.02, "lower_mark_eV": -5.9, "upper_mark_eV": -2.6}}, "states_at_the_fermi_level_per_eV_per_atom": 0.033, "mean_states_per_eV_per_atom_in_ranges_from_the_fermi_level": {"−1.5 to 0 eV": 0.47, "−0.3 to 0 eV": 0.41, "0 to 0.3 eV": 0.033, "0 to 1.5 eV": 0.2}, "shares_at_the_fermi_level_percent": {"Am 5f": 69, "O 2p": 16, "Mo 4d": 9, "Am 6d": 2, "Ba 5d": 1, "the rest": 2}, "states_at_the_fermi_level_per_eV_per_atom_of_its_element": {"Ba 5d": 0.002, "Am 6d": 0.007, "Am 5f": 0.23, "Mo 4d": 0.029, "O 2p": 0.009}}, "ground_state": {"method": "r²SCAN+U", "program": "our DFT code", "energy_above_hull_meV_per_atom": 11, "magnetic_order": "antiferromagnetic"}, "notes_on_the_results": {"notes": ["Within 1.5 eV of the Fermi level the density of states, per eV and atom and averaged over about 0.1 eV, is highest (0.90) at −1.10 eV. It stays above half of that from −1.28 to −0.83 eV. Unaveraged, it is under 0.002, as in a gap or a very light band, from about −2.38 to −1.33 eV.", "The remaining notes are on the crystal's structure and ground state.", "The crystal's relaxation began in space group P-1 with 10 atoms in the primitive cell, and ended within 0.03 Å of the higher symmetry of space group C2/m.", "The electrons with a U may settle in several states, and this is the lowest that a search found in this cell.", "The crystal comes out as a metal with its U, which suits insulators: a U favours moments, and an order of charges or orbitals that would open a gap can be missed."]}, "run_times": {"this_property": ["Our DFT code, r²SCAN+U single point with density of states, 2 runs (20 atoms, 100 k-points, 968-point k-mesh for the density of states, spin-polarised): 3.2 to 8.3 min each on 16 vCPUs.", "Of these, the runs added for the analysis of the shells (methods run: r²SCAN+U) used 51 vCPU-minutes.", "Of these, the runs added for the analysis of the Fermi level (methods run: r²SCAN+U) used 2.2 vCPU-hours.", "A calculation may also rest on runs that weren't added for it."]}}